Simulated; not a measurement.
{"formula": "ZnAlMoO4", "space_group": "Cmcm", "property": "band gap", "method": {"name": "HSE06, without phonons or spin–orbit coupling", "program": "dft", "known_error": "In our one test on a magnet of a 4d or 5d metal HSE06's gap was about 2 eV wider than the measured one, and in 44 magnetic insulators of 3d metals it missed by 0.7 eV on average."}, "notes": ["Whether the gap is direct is judged in the zone of the magnetic cell, which is twice as large as the crystal's primitive cell and folds its bands.", "Excitations within a partly filled d shell can absorb light far below this gap.", "An atomic sphere holds only a third to three quarters of a 4d or 5d ion's spin.", "The remaining notes are on the crystal's structure and ground state.", "The gap in r²SCAN+U may be too narrow, but a U on Mo or W can also open a gap in a crystal that is really a metal.", "r²SCAN+U can choose the wrong magnetic order, or give one to a crystal that really has none."], "caution": "Some of these results are doubtful; see the notes after them.", "structure": {"cell": {"a": 5.748, "b": 8.866, "c": 6.188}, "sites": [["Zn", "4c", 0, 0.3367, 0.25], ["Al", "4c", 0, 0.6504, 0.25], ["Mo", "4a", 0, 0, 0], ["O", "8f", 0, 0.2375, 0.5207], ["O", "8g", 0.235, 0.5151, 0.25]], "relaxed_in": "r²SCAN+U (U = 2.7 eV on Mo)", "starting_structure": "a calculated one from the Alexandria database"}, "values": {"band_gap_eV": 2.62, "gap_type": "indirect", "least_direct_gap_eV": 2.81, "sizes_of_the_largest_moments_within_atomic_spheres_μB": {"Mo": 1.7}}, "ground_state": {"method": "r²SCAN+U", "program": "dft", "energy_above_hull_meV_per_atom": 88, "band_gap_eV": 2.38, "magnetic_order": "antiferromagnetic"}, "notes_on_the_results": {"notes": ["HSE06 can hold up moments and open a false gap in a compound of a 4d or 5d metal that is really a metal, as many ruthenates and molybdates are.", "The remaining notes are on the crystal's structure and ground state.", "A U works against bonds between atoms of Mo or W, and favours moments in their place. In this crystal, atoms of Mo or W have moments, and their polyhedra share edges or faces. Not all such neighbours really bond. But if these do, their moments, their couplings and the gap may be false, and a form with shorter bonds may be more stable. An oxide may also seem much more stable than it is: of 36 with such moments, the U lowered the energy above the hull in 28, and by over 100 meV per atom in 11."]}, "run_times": {"this_property": ["HSE06 single point with band energies (28 atoms, 24 k-points, bands at 5 k-points, spin-polarised): 38 s on 16 vCPUs (AMD EPYC).", "PBEsol+U single point (28 atoms, 12 k-points, spin-polarised): 13 s on 4 vCPUs (AMD EPYC).", "HSE06 single point (28 atoms, 24 k-points, spin-polarised): 30 s on 16 vCPUs (AMD EPYC).", "Together these used 19 vCPU-minutes."]}}